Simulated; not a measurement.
{"formula": "C10H14Cl2F5N3Ti", "space_group": "C2/c", "property": "effective masses", "method": {"name": "r²SCAN+rVV10 without spin–orbit coupling or phonons, as the bare bands' conductivity masses, averaged over each edge's carriers at 300 K", "program": "The DFT code and BoltzTraP2 26.3.1"}, "notes": ["A carrier's mass is the harmonic mean over directions.", "The distance to the next band is the least at one k-point, among the states within 0.1 eV of the edge.", "Values are capped at 50 mₑ. A heavier mass is only rough, and the interpolation's noise can make it far too light.", "Coordinates of k are in the reciprocal axes of the conventional cell.", "The remaining notes are on the crystal's structure and ground state.", "In a crystal of molecules, the gap in r²SCAN+rVV10 was typically 35 to 45% narrower than by G₀W₀ in our tests."], "structure": {"cell": {"a": 15.203, "b": 15.32, "c": 6.617, "beta": 109.07}, "sites": [["N", "4e", 0, 0.1847, 0.25], ["N", "8f", 0.1109, 0.3265, 0.1144], ["H", "8f", 0.063, 0.4538, 0.0153], ["H", "8f", 0.0845, 0.3051, 0.9602], ["H", "8f", 0.1531, 0.447, 0.267], ["H", "8f", 0.1795, 0.4335, 0.0265], ["H", "8f", 0.1872, 0.2104, 0.2141], ["H", "8f", 0.2282, 0.302, 0.3812], ["H", "8f", 0.2494, 0.2952, 0.1345], ["Ti", "4e", 0, 0.2967, 0.25], ["C", "4e", 0, 0.0968, 0.25], ["C", "4e", 0, 0.9113, 0.25], ["C", "8f", 0.0789, 0.0428, 0.8664], ["C", "8f", 0.0785, 0.0475, 0.3658], ["C", "8f", 0.1276, 0.4212, 0.1048], ["C", "8f", 0.1995, 0.2803, 0.2166], ["Cl", "8f", 0.0999, 0.3476, 0.5777], ["F", "4e", 0, 0.8242, 0.25], ["F", "8f", 0.1549, 0.0861, 0.9828], ["F", "8f", 0.1555, 0.0889, 0.4838]], "relaxed_in": "r²SCAN+rVV10", "starting_structure": "a measured one from the Crystallography Open Database"}, "values": {"electron_mass_mₑ": 8.4, "electron_masses_by_direction_mₑ": {"along c": 2.8, "normal to the bc plane": "over 50", "along b": "over 50"}, "electron_density_of_states_mass_mₑ": 14, "effective_density_of_conduction_states_at_300_K_per_cm3": 1.3e+21, "conduction_bottom_at": "Γ", "distance_to_the_next_conduction_band_eV": 0.0, "hole_mass_mₑ": 3.9, "hole_masses_by_direction_mₑ": {"along c": 1.3, "along b": "over 50", "normal to the bc plane": "over 50"}, "hole_density_of_states_mass_mₑ": 6.4, "effective_density_of_valence_states_at_300_K_per_cm3": 4e+20, "valence_top_at": "zone-boundary point k = (0, 1, 0)", "distance_to_the_next_valence_band_eV": 0.55}, "ground_state": {"method": "r²SCAN+rVV10", "program": "dft", "energy_above_hull_meV_per_atom": 392, "magnetic_order": "none"}, "notes_on_the_results": {"notes": ["The conduction band comes within 0.02 eV of its bottom at the zone-boundary point k = (0, 1, 0) too.", "Electrons, whose edge lies at Γ: 2.82 mₑ along c, 1500 normal to the bc plane and over 84000 along b, with a harmonic mean of 8.44. Their band comes within 0.02 eV of that edge at the zone-boundary point k = (0, 1, 0), where the gap counts as direct. Their density-of-states mass, with all bands and valleys, is 13.8 mₑ. Two bands meet at the edge, to within 5 meV.", "Holes, whose edge lies at the zone-boundary point k = (0, 1, 0): 1.31 mₑ along c, 260 along b and 3900 normal to the bc plane, with a harmonic mean of 3.91. Their density-of-states mass, with all bands and valleys, is 6.38 mₑ. At the edge's own wavevector, the next band lies 0.68 eV lower. Among the states within 0.1 eV of the edge, that vertical distance falls to about 0.55 eV.", "The remaining notes are on the crystal's structure and ground state.", "Its volume ends 6% smaller than in the measured structure from which it began. The calculation leaves out thermal and zero-point expansion."], "on_the_method": {"known_error": "We have no test on crystals of molecules or on bands as narrow as its electrons' and holes', whose masses depend strongly on the functional, and whose real carriers often hop as small polarons."}}, "run_times": {"this_property": ["r²SCAN+rVV10 single point with band energies, 6 runs (70 atoms, 18 k-points): from 14 s (bands at 1 k-point) to 2.5 min (bands at 320 k-points) on 16 vCPUs (Intel Xeon), summing to 8.2 min.", "BoltzTraP2, band interpolation and Boltzmann transport (70 atoms, 4 bands, 430 irreducible k-points): 3 s on 4 vCPUs (Intel Xeon).", "Together these used 2.2 vCPU-hours."]}}